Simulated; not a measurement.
{"formula": "CaAu2Ga5", "space_group": "C2/m", "property": "Mössbauer parameters", "of": {"nucleus": "197Au"}, "method": {"name": "r²SCAN", "program": "dft", "known_error": "Those of linear gold(I) were 11 to 38% too small, and those of square-planar gold(III) up to 1.9 mm/s off, most of all where the measured one is near zero."}, "notes": ["Spin–orbit coupling is left out, which can move the gradients at and beside Au. In our tests it moved some heavy elements' by next to nothing, and Bi's in Bi₂Se₃ by over half.", "The line was fitted to shifts from −1.47 to +2.45 mm/s, so one outside that range may be further off."], "structure": {"cell": {"a": 10.707, "b": 7.482, "c": 4.084, "beta": 110.25}, "sites": [["Ca", "2a", 0, 0, 0], ["Au", "4i", 0.2401, 0, 0.7127], ["Ga", "2b", 0, 0.5, 0], ["Ga", "8j", 0.1364, 0.3111, 0.6514]], "relaxed_in": "r²SCAN", "starting_structure": "a guess, made by putting other elements into a known structure and scaling its cell"}, "values": {"sites": {"Au": {"isomer_shift_mm_per_s": null, "quadrupole_splitting_mm_per_s": 1.27, "Vzz_1e21_V_per_m2": 11.7, "asymmetry": 0.37, "Vzz_axis": "at 83° to its shortest bond (to Ga)"}}}, "ground_state": {"method": "r²SCAN", "program": "dft", "energy_above_hull_meV_per_atom": 79, "magnetic_order": "none"}, "notes_on_the_results": {"notes": ["The parameters are for atoms at rest. Velocities are for the γ ray of 77.3 keV. The splitting has the sign of eQVzz, for the ground level's tabulated quadrupole moment Q of +547 mb (Stone, IAEA, INDC(NDS)-0833, 2021).", "At Au the isomer shift comes out as +4.16 mm/s.", "By Löwdin's projections in the DFT code, Au's d orbitals hold 9.55 electrons, and dxy + dx²−y² − (dxz + dyz)/2 − dz² is −0.03, with z along the axis of Vzz. These counts move charge from anions to cations, so they compare only between sites with like neighbours, and to about 0.03 electron. A positive imbalance makes Vzz more positive, but uneven p orbitals, which aren't counted, often outweigh it.", "The isomer shift is against a source in Pt, from the density at the nucleus by a straight line that is fitted to the measured shifts of 12 sites. It misses those by nearly a fifth of their range, so the shift isn't given as a value."]}, "run_times": {"this_property": ["r²SCAN single point with electric field gradients (8 atoms, 2,560 k-points): 28 s on 16 vCPUs (Intel Xeon).", "r²SCAN single point with electric field gradients on a coarser k-mesh as a check (8 atoms, 1,344 k-points): 2.5 min on 4 vCPUs (Intel Xeon).", "r²SCAN single point (8 atoms, 576 k-points): 13 s on 16 vCPUs (AMD EPYC).", "Together these used 21 vCPU-minutes."]}}